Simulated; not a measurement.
{"formula": "AcOsH5", "space_group": "Cmcm", "property": "relaxed structure and formation energy", "method": {"name": "r²SCAN", "program": "dft", "known_error": "On compounds other than oxides and halides in our tests, it missed measured formation enthalpies by 0.06 eV per atom and volumes by 1.6% on average."}, "notes": ["A learned potential took the relaxation's first steps, and DFT finished it. No distortion of lower symmetry was looked for, except any that an order of spins or orbitals brings, so the crystal may be unstable against one.", "The values with spin–orbit coupling rest on a further run, with no atom moved. All the others leave it out.", "The hull is built from a list of measured and predicted phases of these elements, in the same method. Most of those were relaxed by a learned potential and then loosely by DFT, which in a few left the potential's cell as it was.", "In our tests the cohesive energies of 22 transition metals missed by 0.4 eV per atom on average, and a compound carries its elements' errors in proportion.", "The formation energy leaves out zero-point energy, which matters with so much hydrogen.", "A label such as H1 counts that element's sites, in the structure's order.", "The formation energy is relative to fcc Ac, hcp Os and H₂ molecules.", "Our list of phases has no other structure of this formula, so none was compared.", "Actinium has no stable isotope, so this crystal is radioactive.", "The gap in r²SCAN is typically 20 to 30% too narrow, by our tests.", "With spin–orbit coupling a gap in r²SCAN is usually too narrow, so it needn't be nearer the real one than the gap without."], "structure": {"cell": {"a": 5.207, "b": 8.818, "c": 6.591}, "sites": [["Ac", "4c", 0, 0.3393, 0.25], ["Os", "4a", 0, 0, 0], ["H", "4c", 0, 0.9126, 0.25], ["H", "16h", 0.2409, 0.12, 0.0668]], "relaxed_in": "r²SCAN", "before_relaxation": {"source": "a guess, made by putting other elements into another crystal's structure, and relaxing or resizing it with learned potentials", "space_group": "Cmcm", "cell": {"a": 5.271, "b": 8.82, "c": 6.537}, "sites": [["Ac", "4c", 0, 0.3428, 0.25], ["Os", "4a", 0, 0, 0], ["H", "4c", 0, 0.906, 0.25], ["H", "16h", 0.2404, 0.1156, 0.0741]]}}, "values": {"formation_energy_eV_per_atom": -0.515, "energy_above_hull_meV_per_atom": 0, "cohesive_energy_eV_per_atom": 3.85, "band_gap_eV": 1.81, "gap_is_direct": true, "least_direct_gap_eV": 1.81, "density_g_per_cm3": 9.27, "volume_Å3_per_atom": 10.81, "magnetic_order": "none", "formation_energy_with_spin_orbit_eV_per_atom": -0.511, "band_gap_with_spin_orbit_eV": 1.65, "least_direct_gap_with_spin_orbit_eV": 1.72, "dimensions_of_bonding": 3, "is_polar": false, "nearest_neighbours_Å": {"Os–H": 1.7, "Ac–H": 2.51}, "neighbours": {"Ac": "14 H (10 at 2.51 to 2.68 and 4 at 3.07 Å) and 6 Os (4 at 3.39 and 2 at 3.42 Å)", "Os": "6 H (4 at 1.70 and 2 at 1.82 Å), 2 Os at 3.30 Å and 6 Ac (4 at 3.39 and 2 at 3.42 Å) [OsH₆ octahedron, angles 85 to 95°]", "H1": "2 Os at 1.82 Å (130° apart) and 2 Ac at 2.68 Å", "H2": "1 Os at 1.70 Å and 3 Ac (1 at 2.51, 1 at 2.60 and 1 at 3.07 Å)"}, "lowest_mixture_of_other_formulas": [{"formula": "AcH3", "space_group": "Fm-3m", "share_of_atoms": 0.571, "formation_energy_eV_per_atom": -0.675, "structure_is_from": "the Materials Project"}, {"formula": "H2", "share_of_atoms": 0.286}, {"formula": "Os", "share_of_atoms": 0.143}], "energy_above_that_mixture_meV_per_atom": -129}, "notes_on_the_results": {"notes": ["Through its 14 H, Ac shares faces with 2 Ac and 4 Os, edges with 8 Ac and 2 Os, and corners with 2 Ac. Through its 6 H, Os shares faces with 4 Ac, edges with 2 Ac, and corners with 2 Os (Os–H–Os 130°).", "The relaxed crystal is itself among the listed phases, one built by analogy with a form of TmOsH₅.", "No moments survive from a start with parallel spins.", "The band gap is direct, at a point near k = (0, 0.11, 0.23). Here k is in the reciprocal axes of the conventional cell."]}, "run_times": {"relaxation_and_ground_state": ["The learned potential PET-MAD, first guess at the structure, which DFT may not use (14 atoms): 15 s on 4 vCPUs (AMD EPYC).", "r²SCAN single point, 3 runs (14 atoms): from 5 s (48 k-points) to 20 s (60 k-points, spin-polarised) on 4 vCPUs (Intel Xeon), summing to 37 s.", "r²SCAN relaxation (14 atoms, 60 k-points, 11 steps): 60 s on 4 vCPUs (Intel Xeon).", "r²SCAN single point with band energies, 3 runs (14 atoms, 60 k-points): from 11 s (bands at 40 k-points) to 15 s (bands at 92 k-points) on 4 vCPUs (Intel Xeon), summing to 39 s.", "r²SCAN+SOC single point with band energies, 2 runs (14 atoms, 48 k-points): 15 s (bands at 14 k-points) and 67 s (with a search for the band edges over many further k-points) on 16 vCPUs.", "Together these used 32 vCPU-minutes."]}}